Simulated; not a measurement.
{"formula": "GeSi7", "space_group": "P-43m", "property": "band gap's change with temperature", "method": {"name": "the non-adiabatic theory of Allen, Heine and Cardona, with r²SCAN's electrons and harmonic phonons from displaced atoms in a supercell, and a learned potential's thermal expansion", "program": "VASP 6.6.1, with our DFT code for the Born charges, the electronic permittivity and the expansion's effect on the gap; UPET 0.3.1 for the learned potentials; phonopy 4.13.0 to test the phonons; and our own scripts for the force constants, the longest polar waves, Fröhlich's estimate and the expansion", "known_error": "In our tests on tetrahedral group IV, III–V and II–VI semiconductors, 12 slopes near 300 K were typically 12% off measurement, mostly too gentle, and 15 zero-point shifts 40% off (most against the values in Miglio et al., arXiv:2011.12765), mostly too large in size, but other crystals may err far more: in LiH the method missed nearly all of the gap's measured fall from 0 to 300 K."}, "notes": ["Each shift, and each change of the cell, is from the static crystal, whose atoms are at rest. A band edge's shift is positive upward in energy. The edges' wave vectors are the ground state's, and a real or warm crystal may order its valleys otherwise. Excitons, spin–orbit coupling and the phonons' anharmonicity are left out.", "The thermal expansion is by the quasi-harmonic approximation to first order, in the learned potential PET-OMAD, on a structure that the potential relaxed and DFT didn't. Its strains are put on the cell that is given, and DFT gives their effect on the gap.", "Such potentials' expansions are typically 10 to 20% off measurement, and sometimes far more.", "The phonons were calculated in one supercell, of 64 atoms and with one wave vector for its electrons, and interpolated to a mesh of 20×20×20, with a correction for longer polar waves.", "Fröhlich's binding, αħω, is what the field of the polar phonons alone would give a carrier at its band edge, and is only for comparison. Its mass is the square of the mean of √m over directions and over the edge's bands, a polar phonon's energy from the edge.", "The gap at 300 K is the ground state's gap plus the shift, so it has that gap's error."], "values": {"slope_at_300_K_meV_per_K": -0.2, "zero_point_shift_meV": -47, "shift_at_300_K_meV": -85, "change_from_0_to_300_K_meV": -38, "band_gap_at_300_K_in_r²SCAN_eV": 0.5, "by_vibrations_at_a_fixed_lattice": {"slope_at_300_K_meV_per_K": -0.22, "zero_point_shift_meV": -57, "shift_at_300_K_meV": -95}, "by_thermal_expansion": {"slope_at_300_K_meV_per_K": 0.01, "zero_point_shift_meV": 9, "shift_at_300_K_meV": 10}, "valence_edge_at_a_fixed_lattice": {"at": "Γ", "slope_at_300_K_meV_per_K": 0.13, "zero_point_shift_meV": 33, "shift_at_300_K_meV": 55}, "conduction_edge_at_a_fixed_lattice": {"at": "Γ", "slope_at_300_K_meV_per_K": -0.09, "zero_point_shift_meV": -24, "shift_at_300_K_meV": -40}, "frohlich_coupling": {"hole": 0.00017, "electron": 0.00015}, "frohlich_binding_meV": {"hole": 0.0, "electron": 0.0}, "frohlich_mass_m_e": {"hole": 0.36, "electron": 0.31}, "mean_electronic_permittivity": 12.0, "mean_static_permittivity": 12.0, "mean_polar_phonon_meV": 30, "mean_phonon_meV": 39, "rms_displacement_along_one_axis_pm": {"Si": {"0 K": 4.8, "300 K": 7.7}, "Ge": {"0 K": 4.0, "300 K": 7.7}}, "volume_change_in_a_learned_potential_percent": {"0 K": 0.49, "300 K": 0.53}}, "structure": {"cell": {"a": 5.469}, "sites": [["Ge", "1a", 0, 0, 0], ["Si", "3c", 0, 0.5, 0.5], ["Si", "4e", 0.2525, 0.2525, 0.2525]], "relaxed_in": "r²SCAN", "starting_structure": "a calculated one from the Materials Project"}, "ground_state": {"method": "r²SCAN", "program": "our DFT code", "energy_above_hull_meV_per_atom": 4, "band_gap_eV": 0.59, "magnetic_order": "none"}, "notes_on_the_results": {"notes": ["A second learned potential, PET-MAD, gives its own expansion, likewise of a structure that it relaxed, which moves the gap by +11 meV at 0 K and +14 meV at 300 K, with a slope of +0.024 meV/K.", "Halving that mesh moves the shifts at 0 and 300 K by 0 and 0 meV, and the slope by 0.00 meV/K.", "In VASP's runs for the vibrations, the gap between the wave vectors of the ground state's edges is 0.60 eV before any shift.", "The remaining notes are on the crystal's structure and ground state.", "At its size, the gap in r²SCAN is typically 20 to 40% too narrow, by our tests, and can be under half the real one."]}, "run_times": {"this_property": ["Our DFT code, r²SCAN DFPT permittivity and Born charges with their ground state (8 atoms, 256 k-points, 256-point k-mesh for the density and further k-points of its own for the field's response): 35 s on 16 vCPUs (Intel Xeon).", "The learned potential PET-OMAD, relaxation, and quasi-harmonic phonons in supercells (8-atom unit cell): 60 s on 4 vCPUs (AMD EPYC).", "Our DFT code, r²SCAN single point, 7 runs (8 atoms, 256 k-points): 6 to 7 s each on 4 vCPUs (AMD EPYC), summing to 43 s.", "Our DFT code, r²SCAN single point with band energies, 7 runs (8 atoms, 128 k-points, bands at 18 k-points): 6 to 7 s each on 4 vCPUs (AMD EPYC), summing to 48 s.", "The learned potential PET-MAD, relaxation, and quasi-harmonic phonons in supercells (8-atom unit cell): 89 s on 4 vCPUs (AMD EPYC)."]}}